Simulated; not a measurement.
{"formula": "MgCdTe2", "space_group": "R3m", "property": "point defect", "of": {"defect": "Al on Mg's site"}, "method": {"name": "r²SCAN+rVV10 supercell at one k-point, searched from several starting structures in PBEsol, corrected for its size, and set against HSE06's band edges", "program": "VASP 6.6.1, with our DFT code for the band edges and the permittivity, and pydefect 0.10.1 for the correction", "known_error": "Twenty donors' levels were 0.15 eV from measured ones on average, but the seven deeper than 0.1 eV were 0.4 off and the worst 1.4; formation energies were 0.5 eV off for Schottky and Frenkel pairs, nearly all in halides, and a like calculation of neutral oxygen vacancies was 0.8 eV off."}, "notes": ["Charges from +1 to −1 were calculated, in a supercell of 48 atoms whose images lie 12.1 Å apart. There, at one mean-value k-point, away from Γ, VASP relaxed eleven defect structures with PBEsol, and then, with r²SCAN+rVV10, the best at each charge that the defect held. A relaxation stops, often at its first step in the second functional, once it is predicted to gain under 4 meV more in the first or 8 meV in the second, and that gain is counted. One that runs out of steps may have up to 50 meV left. The size correction (after Kumagai and Oba) uses a static permittivity of 8.6 to 8.7 by axis.", "Only the nearest neighbours are listed, so longer bonds may be left out.", "The remaining notes are on the crystal's structure and ground state.", "The gap in r²SCAN+rVV10 is typically 20 to 30% too narrow, by our tests.", "With spin–orbit coupling a gap in r²SCAN+rVV10 is usually too narrow, so it needn't be nearer the real one than the gap without."], "values": {"host_band_gap_eV": 2.22, "stable_charges": [1, 0], "transition_levels": [{"charges": "+1/0", "above_valence_band_eV": 2.19, "below_conduction_band_eV": 0.03, "kind": "shallow donor"}], "formation_energy_with_fermi_level_at_valence_band_top_eV": {"+1": -1.06, "0": 1.13, "-1": 3.6}, "formation_energy_with_fermi_level_in_mid_gap_eV": 0.05, "growth_for_these_energies": {"favours_the_defect": "most", "chemical_potentials_from_elements_at_0_K_eV": {"Al": 0.0, "Mg": -1.11}, "in_equilibrium_with": ["elemental Al", "solid CdTe from the Materials Project", "solid CdAl₂Te₄ from the Materials Project"]}}, "structure": {"cell": {"a": 4.585, "c": 22.399}, "sites": [["Mg", "3a", 0, 0, 0], ["Cd", "3a", 0, 0, 0.4986], ["Te", "3a", 0, 0, 0.3725], ["Te", "3a", 0, 0, 0.8755]], "relaxed_in": "r²SCAN+rVV10", "starting_structure": "a calculated one from the Alexandria database"}, "ground_state": {"method": "r²SCAN+rVV10", "program": "our DFT code", "energy_above_hull_meV_per_atom": 2, "magnetic_order": "none"}, "notes_on_the_results": {"notes": ["Aligned by the mean electrostatic potential, HSE06's valence-band top lies 0.25 eV below r²SCAN+rVV10's, and its conduction-band bottom 0.13 eV above r²SCAN+rVV10's, whose gap is 1.84 eV with the supercell's settings. These values leave out spin–orbit coupling, which narrows the ground state's gap by 0.26 eV. Unless it is said below, a deep level stays put while those edges move, so its depth changes by that edge's shift.", "The level (+1/0) is shallow: no deeper state of its electron was found by a search that began in PBEsol, and a hydrogen-like model with a calculated band mass of 0.15 free-electron masses binds it by roughly 0.027 eV. No negative state was found to be stable in the gap (though the crossing (+1/−1) lies only 0.11 eV inside the conduction band).", "At a charge of +1, it has 4 Te at 2.66 Å, where Mg had 4 Te at 2.79 Å.", "At a charge of −1 it or the atoms near it can rearrange, but the best such structure that was found misses being stable by 0.25 eV where it comes nearest: it has 3 Te at 2.82 Å, 2 Mg at 3.09 Å and 1 Cd at 3.29 Å, where Mg had 4 Te at 2.79 Å (of which 1 Te is now 4.47 Å away), and lies 1.9 Å off the site.", "These energies put the crystal 2 meV per atom above its competing phases of other formulas, which is within the functional's error, so it is taken as level with them, which narrows the chemical potentials' range or fixes them.", "With the Fermi level less than 1.06 eV above the valence-band top its energy is below zero, so it would form until it had pushed the Fermi level back."]}, "run_times": {"this_property": ["Our DFT code, r²SCAN single point, 2 runs (4 atoms): 4 s (64 k-points) and 8 s (256 k-points) on 4 vCPUs (AMD EPYC).", "Our DFT code, r²SCAN single point with band energies, 3 runs (4 atoms): from 4 s (196 k-points, bands at 4 k-points) to 11 s (64 k-points, bands at 68 k-points) on 4 vCPUs (AMD EPYC), summing to 20 s.", "Our DFT code, HSE06 single point (4 atoms, 64 k-points): 15 s on 16 vCPUs (AMD EPYC).", "Our DFT code, r²SCAN DFPT Γ-point phonons, permittivity and Born charges with their ground state (4 atoms, 108 k-points, 500-point k-mesh for the density and further k-points of its own for the field's response): 48 s on 4 vCPUs (AMD EPYC).", "pydefect, finite-size charge corrections, 13 runs: 2 to 4 s each on 4 vCPUs (AMD EPYC), summing to 30 s.", "Its runs, timed or not, include those on the perfect crystal, and any on an element, but not those behind its hull of competing phases."]}}